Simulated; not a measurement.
{"formula": "Zr8VSn2", "space_group": "Immm", "property": "orbital make-up of the electronic states", "method": {"name": "r²SCAN, with Löwdin's projections of the states", "program": "our DFT code", "known_error": "In our tests on 61 crystals, our DFT code and VASP agreed within 0.05 eV on a centre and 1 point on a share nine times in ten, but another choice of orbitals often changes a share by 10 to 60% of itself, and typically moves a centre by 0.1 eV, or by 0.3 for an early metal's d and 0.7 for a metal's p."}, "notes": ["Our DFT code projects the states on free atoms' orbitals, made orthogonal by Löwdin's method, and our own script averages over energy, so counts and shares are approximate.", "A shell's centre is the mean energy of the middle 80% of its filled states, over all its element's atoms, and its marks are the means around their 10% and 90% points. Its count includes its share of the bonds, so a formally empty shell has one too.", "Energies are from the Fermi level, and states are counted down to −17 eV. A shell may have gaps between its marks, so its centre is a mean and needn't be a level. Weight in a distant band can pull a mark far out, and the centre too.", "Densities of states are of both spins, and are converged to about 5%, except beside narrow peaks and in dips. Those at the Fermi level are averaged over about 0.1 eV, so beside a steep edge they take in its tail.", "The rest of the states lies in shells that aren't named, such as most elements' outer s, or in no orbital, as between the atoms. Most metals' empty p shells aren't projected on, so their neighbours' counts and shares take in part of that weight.", "These states are calculated without spin–orbit coupling, which would split Sn 5p.", "The remaining notes are on the crystal's structure and ground state.", "r²SCAN can give a metal moments that are too large, or that the real one lacks, and can choose the wrong order."], "structure": {"cell": {"a": 5.121, "b": 6.72, "c": 14.158}, "sites": [["Zr", "4g", 0, 0.2597, 0], ["Zr", "4i", 0, 0, 0.1736], ["Zr", "8l", 0, 0.2268, 0.3676], ["V", "2b", 0, 0.5, 0.5], ["Sn", "4j", 0.5, 0, 0.3109]], "relaxed_in": "r²SCAN", "starting_structure": "a calculated one from the Alexandria database"}, "values": {"filled_shells": {"Zr 4d": {"electrons_per_atom": 3.1, "centre_eV": -1.45, "lower_mark_eV": -3.4, "upper_mark_eV": -0.3}, "V 3d": {"electrons_per_atom": 3.9, "centre_eV": -1.46, "lower_mark_eV": -2.2, "upper_mark_eV": -0.5}, "Sn 5s": {"electrons_per_atom": 1.3, "centre_eV": -8.06, "lower_mark_eV": -8.5, "upper_mark_eV": -5.8}, "Sn 5p": {"electrons_per_atom": 3.0, "centre_eV": -2.89, "lower_mark_eV": -4.2, "upper_mark_eV": -1.1}}, "states_at_the_fermi_level_per_eV_per_atom": 0.8, "mean_states_per_eV_per_atom_in_ranges_from_the_fermi_level": {"−1.5 to 0 eV": 1.07, "−0.3 to 0 eV": 0.94, "0 to 0.3 eV": 0.67, "0 to 1.5 eV": 0.83}, "shares_at_the_fermi_level_percent": {"Zr 4d": 81, "V 3d": 6, "Sn 5p": 4, "the rest": 8}, "states_at_the_fermi_level_per_eV_per_atom_of_its_element": {"Zr 4d": 0.89, "V 3d": 0.54, "Sn 5s": 0.02, "Sn 5p": 0.17}}, "ground_state": {"method": "r²SCAN", "program": "our DFT code", "energy_above_hull_meV_per_atom": 91, "magnetic_order": "ferrimagnetic"}, "notes_on_the_results": {"notes": ["Within 1.5 eV of the Fermi level the density of states, per eV and atom and averaged over about 0.1 eV, is highest (1.34) at −1.05 eV. It stays above half of that from −2.23 to +0.13 eV, which reaches beyond those 1.5 eV. Within 1.5 eV of the Fermi level it is lowest (0.66) at +0.15 eV."]}, "run_times": {"this_property": ["Our DFT code, r²SCAN single point with density of states (11 atoms, 8×8×8 k-mesh, 14×14×14 k-mesh for the density of states, spin-polarised): 2.2 min on 16 vCPUs (AMD EPYC)."]}}